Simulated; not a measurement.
{"step": "MoOCl4* → MoCl4* + O*", "covered_by": "NH*, 12 in the cell, or 10.7 a nm²", "face": "Mo(110)", "about": "Part of a network of reactions for the thermal atomic layer deposition of Mo on itself. The slab was cut from the crystal at rev-vdW-DF2's lattice (a = 3.149 Å), and is 6.7 Å thick, with its lowest 50% of atoms held. In rev-vdW-DF2's tests of this slab with Cl, CO and an adatom, a finer k-mesh than the energies' moved an energy of adsorption by up to 0.03 eV (1.5%), a wider cell (where the site was the same) by 0.02 eV (0.8%), and more held layers by 0.02 eV (0.9%), where the percentages are of those energies' mean size. ", "method": "Plane-wave PAW DFT in our DFT code. rev-vdW-DF2 made the structures and vibrations, from starts that learned potentials proposed, and r²SCAN+rVV10, optB88-vdW and RPBE are single points on those structures. optB88-vdW is close kin to rev-vdW-DF2, so their agreement shows little. RPBE has no dispersion, so it binds large fragments too weakly, to the slab and to each other. A star marks what is adsorbed. Energies are electronic, with no zero-point energy unless they say so. PET-MAD ran with D3 dispersion. The slab is Mo64, with its lowest 32 atoms held, in a cell of 1.12 nm² by 25 Å, with a dipole correction. Its k-mesh is 2×2 shifted for structures and 3×3 for energies, which are extrapolated from a Gaussian smearing of 0.2 eV. Each energy had a search for lower electronic states. rev-vdW-DF2's also tested for a magnet, and the other methods have spin only where it found one. In a bond or a structure the slab's atoms are marked (s) and the layer's (l), and z is from the slab's highest atom under the layer alone. Atoms count as bonded within 1.22 times the sum of their covalent radii plus 0.1 Å, and hollows of different stacking aren't told apart. Wavenumbers are with the slab held still, so by the reduced mass the stretch of a bond to one of its atoms is too low, by up to about half where that atom is much the lighter. The layer is held still too, so the stretch of a heavy atom's bond to one of its light atoms can be several times too low. The layer's copies are spectators, and whatever the equation names is added to them. Every structure has that same count, which stay whole on the slab but are arranged anew, and its energy is taken against the layer alone, as its own search arranged it, which needn't be the lowest way. What is added can squeeze the spectators into the rest of a small cell, which can cost more than on a wide face at this coverage. Only a metal atom that is added, bare or in a complex, may bond to spectators, and not if one of its ligands is their like. Any other bond to one counts as another species, and so as another step. Whether such a layer would form, or last at a process's temperature, isn't tested here. Each reactant and product is at its lowest found, in a cell of its own with the whole layer. But MoOCl4* was sought by landing the free molecule, so a lower form may lie behind a barrier. A path may pass through such a form, and the values still count from the given one.", "the_layer_alone_in_rev-vdW-DF2": {"copies_by_their_bonds": {"N to 3 Mo": 8, "N to 4 Mo": 4}}, "search": "The learned potential PET-MAD began 18 scans and 40 guesses with the bonds half made, tried tops in 64 further arrangements of the spectators, and refined the lowest. DFT tried 1 of its lowest paths, and a lower one may exist. Moves between sites, of the spectators too, are taken to be faster than the step.", "known_errors": ["Against 15 barriers of small molecules on Ru, Rh, Ir and NiAl, derived from measurements (three are those of functionals that match molecular beams, one of them RPBE), the mean absolute error was 0.41 eV (46% of the mean size) in rev-vdW-DF2, 0.50 (55%) in r²SCAN+rVV10, 0.35 (39%) in optB88-vdW and 0.16 (18%) in RPBE. On average rev-vdW-DF2 put the 7 from the gas 0.56 eV (77%) too low, the 5 splittings on the surface 0.29 eV (31%) too low and the 3 recombinations 0.28 eV (22%) too high. In rev-vdW-DF2, 29 differences between them of over 0.2 eV (0.87 on average) were 58% off, and 86% had the right sign. So rev-vdW-DF2 missed our pass mark (0.2 eV and 25%, with differences under 50% off and 85% right in sign). RPBE met it. Trends between faces are barely tested. No measured case had a halogen, a precursor or a large ligand, or was on Mo or a silicide.", "In all 26 whole reactions that were checked against tabulated enthalpies (of metal halides, carbonyls and RuO₄), all four methods put the way from the gaseous precursor to the film too far uphill, by a mean 1.6 to 1.9 eV a molecule (47% to 57% of the mean size). Their spread doesn't show this error, and how it's shared among the steps is unknown.", "That check is of clean faces. Among spectators only two values were checked, water's binding among O on Ru and CO's barrier to burning among O on Rh (with 0.44 of a layer, against the measured 0.5), and the mean absolute error was 0.18 eV (20% of the mean size) in rev-vdW-DF2, 0.33 (37%) in r²SCAN+rVV10, 0.18 (21%) in optB88-vdW and 0.27 (30%) in RPBE. These are too few for a pass.", "A lower arrangement may exist. A fragment that is no step's reactant has seldom had such a start.", "Of 161 random states and tops on covered faces, a search twice as long from another seed found one lower by over 0.1 eV for 29 (18%), by 1.12 eV at most, and only a higher one for 25. It found one for 1 of the 2 that had none.", "In 14 random cases with no spin in the narrower cells, VASP's r²SCAN+rVV10 gave the saddles' heights over their two ends within 0.008 eV of this program's on average (1.0% of their mean size), and 0.04 eV at worst."], "outcome": "The top is a saddle that was converged on DFT's forces, with a negative curvature along its mode. DFT relaxations from its two sides gave the structures before and after it. Those could stop at 0.05 eV/Å, so either may be a shelf and no true minimum.", "top_above_the_reactants_eV": {"covered": {"rev-vdW-DF2": 0.77, "r²SCAN+rVV10": 0.58, "optB88-vdW": 0.72, "RPBE": 0.81, "range": "0.23 eV, 32% of their mean size (0.19 eV without RPBE)"}, "clean": {"rev-vdW-DF2": 0.16, "r²SCAN+rVV10": 0.18, "optB88-vdW": 0.12, "RPBE": 0.12}}, "top_above_the_free_molecule_eV": {"covered": {"rev-vdW-DF2": -2.63, "r²SCAN+rVV10": -3.46, "optB88-vdW": -2.73, "RPBE": -0.34, "range": "3.12 eV, 136% of their mean size (0.83 eV without RPBE)", "signs": "agree"}, "clean": {"rev-vdW-DF2": -5.92, "r²SCAN+rVV10": -6.61, "optB88-vdW": -5.86, "RPBE": -3.76}}, "rise_of_the_top_from_the_clean_face_eV": {"rev-vdW-DF2": 3.29, "r²SCAN+rVV10": 3.15, "optB88-vdW": 3.14, "RPBE": 3.42, "range": "0.28 eV, 9% of their mean size (0.15 eV without RPBE)", "signs": "agree"}, "entrance": "PET-MAD pressed the molecule through the layer onto the slab and lifted it off in several ways, and DFT relaxed only the highest point of the lowest one or two, with the height of its centre held and springs that keep its bonds from stretching far, which can raise it. A point whose layer then moved by over 0.8 Å is passed over, so the easiest way in may be lower. It lay 4.5 Å from the slab, and at -1.67 eV against the free molecule in rev-vdW-DF2. So no clear barrier over the gas was seen, but the potential may hide one further in. In rev-vdW-DF2 it takes 0.5 eV/Å to hold it there, so it's on a steep slope, and the top lies elsewhere.", "rates": {"about": "By transition-state theory, at kT/h over the highest in free energy of the top and the two sides, with no tunnelling, diffusion or count of equivalent paths. Where two fragments meet, a constant is per site, and is to be multiplied by both coverages. The adsorbate's atoms vibrate harmonically on a rigid slab, with imaginary modes and those under 50 cm⁻¹ raised to that, which understates the entropy of what is loosely bound. They leave out the layer's own vibrations and the entropy of its arrangements. The products apart have no energy here, so no rise to them is counted.", "°C": [200, 300, 400], "forward": {"rev-vdW-DF2_zero_point_change_to_the_top_eV": -0.03, "rev-vdW-DF2_prefactor_over_the_top_at_300_°C_per_s": "7.5e+12", "log10_rate_constant_per_s": {"rev-vdW-DF2": [5.0, 6.4, 7.4], "r²SCAN+rVV10": [7.0, 8.0, 8.8], "optB88-vdW": [5.5, 6.8, 7.7], "RPBE": [4.5, 6.0, 7.1], "range": [2.5, 2.0, 1.7], "range_without_RPBE": [2.0, 1.6, 1.4]}}, "from_the_gas": {"about": "Of an ideal gas that is trapped at every collision, and then either leaves or takes this step, on 15 sites a nm². It assumes a free way to where the path begins, which may be a ready hole in the layer, so the real chance may be orders of magnitude lower.", "collisions_per_site_and_s_at_10_Pa": [5100.0, 4600.0, 4300.0], "log10_chance_per_collision_if_the_way_in_is_free": {"rev-vdW-DF2": [0.0, 0.0, 0.0], "r²SCAN+rVV10": [0.0, 0.0, 0.0], "optB88-vdW": [0.0, 0.0, 0.0], "RPBE": [-2.1, -2.5, -2.8], "range": [2.1, 2.5, 2.8], "range_without_RPBE": [0.0, 0.0, 0.0]}}}, "in_rev-vdW-DF2": {"apart": {"MoOCl4*": "Mo to 3 Mo; Cl to 1 Mo; O to 3 Mo", "MoCl4*": "Mo to 3 Mo; Cl to 1 Mo (×2); Mo to a spectator's N"}, "along_the_path": {"before": {"eV_against_the_top_on_the_structures_mesh": -0.5, "parting_Mo1–O6_Å": 2.2, "bonded": "Mo to 3 Mo; Cl to 1 Mo; Cl to 2 Mo; O to 4 Mo"}, "top": {"eV_against_the_top_on_the_structures_mesh": 0.0, "parting_Mo1–O6_Å": 3.0, "bonded": "Mo to 2 Mo; Cl to 1 Mo (×2); O to 4 Mo"}, "after": {"eV_against_the_top_on_the_structures_mesh": -0.41, "parting_Mo1–O6_Å": 3.55, "bonded": "Mo to 3 Mo; Cl to 1 Mo; O to 4 Mo; Mo to a spectator's N"}}, "at_the_top": {"bonds_to_the_slab_Å": {"Mo1–Mo(s)": [2.78, 3.07], "Cl3–Mo(s)": [2.58], "Cl5–Mo(s)": [2.74], "O6–Mo(s)": [2.11, 2.12, 2.16, 2.2]}, "own_bonds_Å": {"Mo1–Cl2": 2.38, "Mo1–Cl3": 2.49, "Mo1–Cl4": 2.32, "Mo1–Cl5": 2.42}, "bader_charge_e": -2.0, "bader_charges_e": {"Mo1": 1.29, "Cl2": -0.56, "Cl3": -0.57, "Cl4": -0.51, "Cl5": -0.57, "O6": -1.08}, "work_function_eV": {"the_layer_alone": 2.9, "with_it": 4.72}, "moment_of_the_cell_μB": 1.75, "wavenumbers_cm-1": "37i 48 69 79 86 102 135 149 168 173 202 235 283 295 298 337 416 445", "to_the_nearest_spectators_Å": ["Mo1–N(l) 2.77", "Cl5–N(l) 2.84", "Cl3–N(l) 2.96"], "structure_Å": "Mo1 0.00 0.00 2.51; Cl2 -1.76 -0.39 4.06; Cl3 -0.69 2.39 2.45; Cl4 1.76 0.76 3.81; Cl5 0.94 -2.22 2.80; O6 1.92 1.65 0.89; Mo(s) -1.71 0.17 -0.04; Mo(s) 1.04 -0.02 -0.07; Mo(s) 0.13 2.58 0.01; Mo(s) 1.96 -2.69 0.30; Mo(s) 3.60 0.76 -0.14; Mo(s) 2.70 3.33 -0.12; N(l) -2.03 -1.40 1.24; N(l) 1.58 -4.53 1.28; N(l) 1.09 4.23 0.96"}}, "doubts": ["Some of these results are doubtful; see the notes after them."], "notes_on_the_results": {"doubts": ["In rev-vdW-DF2 2 of 4 starts of MoOCl4* on the clean face didn't stay as they were. The lowest of those became MoOCl2* + 2 Cl*, 1.17 eV below the given state, which may be short-lived.", "On PET-MAD 63 of 64 starts of MoOCl4* on the clean face broke up, so it may split as it lands. Its state is only the lowest that stayed whole.", "In rev-vdW-DF2 1 of 5 starts of MoCl4* didn't stay as they were. The lowest of those became MoCl3* + Cl*, 0.45 eV below the given state, which may be short-lived.", "In rev-vdW-DF2 4 of 5 starts of MoCl4* on the clean face didn't stay as they were. The lowest of those became MoCl2* + 2 Cl*, 0.98 eV below the given state, which may be short-lived.", "On PET-MAD 63 of 64 starts of MoCl4* on the clean face broke up, so it may split as it lands. Its state is only the lowest that stayed whole."]}, "run_times": ["a search for a fragment's layers with the learned potential PET-MAD (100 atoms): 1,037 s on 16 vCPUs (AMD EPYC).", "anneals by molecular dynamics, and relaxations with a learned potential, and not DFT (88 atoms): 86 s on one shared H100.", "relaxations with a learned potential, and not DFT (88 atoms): 1 s on one shared H100.", "rev-vdW-DF2 relaxation of a slab in our DFT code, 5 runs (88 atoms): 40 to 108 s each on 16 vCPUs (AMD EPYC).", "rev-vdW-DF2 single point on a slab in our DFT code, with a search for lower electronic states, 4 runs (88 to 94 atoms): 22 to 318 s each on 16 vCPUs (AMD EPYC).", "a search for a fragment's poses with the learned potential PET-MAD (70 atoms): 375 s on 16 vCPUs (AMD EPYC).", "a search for a step's saddles with the learned potential PET-MAD, 2 runs (70 to 94 atoms): 1,769 to 1,803 s each on 16 vCPUs (AMD EPYC).", "a search for a fragment's poses among spectators with the learned potential PET-MAD (94 atoms): 787 s on 16 vCPUs (AMD EPYC).", "rev-vdW-DF2 search for a saddle and its ends in our DFT code, with the learned potential PET-MAD choosing the steps (94 atoms): 1,591 s on 16 vCPUs (AMD EPYC).", "r²SCAN+rVV10 single point on a slab in our DFT code, with a search for lower electronic states, 2 runs (88 to 94 atoms): 134 to 319 s each on 16 vCPUs (AMD EPYC).", "optB88-vdW single point on a slab in our DFT code, with a search for lower electronic states, 2 runs (88 to 94 atoms): 40 to 230 s each on 16 vCPUs (AMD EPYC).", "RPBE single point on a slab in our DFT code, with a search for lower electronic states, 2 runs (88 to 94 atoms): 44 to 168 s each on 16 vCPUs (AMD EPYC).", "rev-vdW-DF2 force constants of an adsorbate by finite differences in our DFT code (94 atoms): 820 s on 16 vCPUs (AMD EPYC)."]}